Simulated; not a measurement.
{"series": "Mo adatoms at steps of Pt", "what_changes": "the step", "about": "These values are gathered from the members' own records, and the series may have further members that aren't given here. A pair of members is compared in the methods that have both. The methods disagree on it if two put it in opposite orders, each by more than any stated margin, and it's otherwise too close to tell if one is within that margin. Signs are counted likewise. A percentage is null where the mean size is within the margin. Agreement between methods doesn't show that they're right.", "quantities": [{"quantity": "energy at the step's foot, from the terrace, in eV", "methods_and_checks": ["Plane-wave PAW in the DFT code. Sites and paths were searched on a learned potential that was corrected to each member's first method, and were converged in every semilocal one, while any hybrid's values are single points. The steps lie only four to six rows apart, and wider terraces weren't tried. That, the slab's thinness and its k-mesh can each move a small value by a large part of itself. It is negative where the step's foot binds the adatom more strongly than the terrace does. It wasn't checked against measurements."], "members": [{"member": "a B step (with a triangular microfacet) of Pt(111)", "note": "Its own record lists a doubt, and the adatom is only metastable on the surface.", "PBEsol": -1.177, "r²SCAN+rVV10": -1.137, "RPBE": -0.877}, {"member": "a close-packed step of Pt(100)", "note": "Its own record lists a doubt, and the adatom is only metastable on the surface.", "r²SCAN+rVV10": -0.293, "PBEsol": -0.388, "RPBE": -0.253}, {"member": "an A step (with a square microfacet) of Pt(111)", "note": "Its own record lists a doubt, and the adatom is only metastable on the surface.", "PBEsol": -1.5, "r²SCAN+rVV10": -1.513, "RPBE": -1.195}], "agreement": {"margin": 0.02, "all methods": {"on_each_member's_sign": {"agree": 3, "disagree": 0}, "on_each_pair's_order": {"agree": 3, "disagree": 0}}, "r²SCAN+rVV10 against PBEsol": {"on_each_member's_sign": {"agree": 3, "disagree": 0}, "on_each_pair's_order": {"agree": 3, "disagree": 0}, "mean_difference": 0.0407, "mean_absolute_difference_as_percent_of_the_mean_size": 4.8, "mean_absolute_difference_in_changes_between_members_as_percent_of_their_mean_size": 9.7}, "RPBE against PBEsol": {"on_each_member's_sign": {"agree": 3, "disagree": 0}, "on_each_pair's_order": {"agree": 3, "disagree": 0}, "mean_difference": 0.247, "mean_absolute_difference_as_percent_of_the_mean_size": 24.1, "mean_absolute_difference_in_changes_between_members_as_percent_of_their_mean_size": 15.3}}}, {"quantity": "adsorption energy at the step's foot, in eV", "methods_and_checks": ["Plane-wave PAW in the DFT code. Sites and paths were searched on a learned potential that was corrected to each member's first method, and were converged in every semilocal one, while any hybrid's values are single points. The steps lie only four to six rows apart, and wider terraces weren't tried. That, the slab's thinness and its k-mesh can each move a small value by a large part of itself. An adsorption energy is from the clean slab and the free atom, and is negative where the atom binds. Against 26 measured adsorption energies of metal atoms, nearly all on metals, r²SCAN+rVV10's median error is 26% (0.53 eV; always guessing the measured median gives 15%), and it binds too strongly in 21. That misses our mark of 10%."], "members": [{"member": "a B step (with a triangular microfacet) of Pt(111)", "note": "Its own record lists a doubt, and the adatom is only metastable on the surface.", "PBEsol": -6.514, "r²SCAN+rVV10": -5.44, "RPBE": -5.012}, {"member": "a close-packed step of Pt(100)", "note": "Its own record lists a doubt, and the adatom is only metastable on the surface.", "r²SCAN+rVV10": -6.024, "PBEsol": -6.947, "RPBE": -5.471}, {"member": "an A step (with a square microfacet) of Pt(111)", "note": "Its own record lists a doubt, and the adatom is only metastable on the surface.", "PBEsol": -6.832, "r²SCAN+rVV10": -5.808, "RPBE": -5.339}], "agreement": {"margin": 0.02, "all methods": {"on_each_member's_sign": {"agree": 3, "disagree": 0}, "on_each_pair's_order": {"agree": 3, "disagree": 0}}, "r²SCAN+rVV10 against PBEsol": {"on_each_member's_sign": {"agree": 3, "disagree": 0}, "on_each_pair's_order": {"agree": 3, "disagree": 0}, "mean_difference": 1.01, "mean_absolute_difference_as_percent_of_the_mean_size": 14.9, "mean_absolute_difference_in_changes_between_members_as_percent_of_their_mean_size": 34.9}, "RPBE against PBEsol": {"on_each_member's_sign": {"agree": 3, "disagree": 0}, "on_each_pair's_order": {"agree": 3, "disagree": 0}, "mean_difference": 1.49, "mean_absolute_difference_as_percent_of_the_mean_size": 22.0, "mean_absolute_difference_in_changes_between_members_as_percent_of_their_mean_size": 6.0}}}]}